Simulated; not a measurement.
{"formula": "Na8As2Te", "space_group": "Immm", "property": "Bader charges", "method": {"name": "r²SCAN+rVV10, with Bader's analysis of the density", "program": "our DFT code", "known_error": "In our tests on over 100 crystals, our DFT code's and VASP's mean charges of an element differed by 0.01 e in the median, and by about 0.3 e at most, in perchlorates, where our DFT code's match a calculation with all the electrons."}, "notes": ["A Bader charge is not an oxidation state: in a salt it's usually smaller, and in an alloy it also counts how the atoms share the space.", "Our own script averages the atoms' charges, and gives any maximum of the density on a bond between two like atoms of a non-metal or metalloid to those atoms.", "The values leave out spin–orbit coupling.", "The remaining notes are on the crystal's structure and ground state.", "Without spin–orbit coupling, a narrow gap in r²SCAN+rVV10 of a compound of Sb, Te, Hg or Tl can be too wide as well as too narrow."], "structure": {"cell": {"a": 4.916, "b": 7.331, "c": 14.881}, "sites": [["Na", "4g", 0, 0.2998, 0], ["Na", "4i", 0, 0, 0.1706], ["Na", "8l", 0, 0.2241, 0.3378], ["As", "4j", 0.5, 0, 0.3199], ["Te", "2b", 0, 0.5, 0.5]], "relaxed_in": "r²SCAN+rVV10", "starting_structure": "a calculated one from the Alexandria database"}, "values": {"mean_charges_e": {"Na": 0.79, "As": -2.28, "Te": -1.72}, "mean_basin_volumes_Å3": {"Na": 10.9, "As": 58.9, "Te": 63.5}}, "ground_state": {"method": "r²SCAN+rVV10", "program": "our DFT code", "energy_above_hull_meV_per_atom": 19, "magnetic_order": "none"}, "run_times": {"this_property": ["Our DFT code, r²SCAN+rVV10 single point with Bader charges (11 atoms, 135 k-points): 50 s on 4 vCPUs (Intel Xeon)."]}}